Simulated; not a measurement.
{"material": "amorphous SiO₂/largely crystalline HfO₂ with an oxide layer of 75% Ba and 25% B", "family": "dipole layers between amorphous silica and largely crystalline hafnia", "design": {"dopant": "B", "codopant": "Ba", "share": 75}, "added_cations_1e14_per_cm2": {"B": 1.81, "Ba": 5.44}, "method": "Learned potentials made this structure. NEP89 quenched the two films, and PET-MAD relaxed them, and then, with every mass set to 25 u, melted the middle of the stack at 5000 K, held it at 3200 K for 4.5 ps, cooled it to 1400 K in 9 ps and then to 100 K, and relaxed it. r²SCAN at 500 eV (PAW, Γ point, dipole correction) then relaxed it for up to 12 steps, towards 0.12 eV/Å. Atoms tagged 0 stayed where the potentials put them, and those tagged 2 moved as one body. The undoped stacks' and crystalline oxides' values were calculated beforehand in the DFT code, with the same PAW files. A threshold shift is the vacuum step of a blank, which is the same stack with a layer of HfO₂, less this stack's.", "check_against_measurements": "This method missed its check: for six elements, differences between mean shifts were 0.32 V off, where 0.25 was allowed and predicting no change gives 0.44. That supports a large change's direction, and not its size. The other quantities are unchecked. No measured shift was compared for B. No measured shift was compared for Ba.", "limits": "There is no silicon channel, gate metal or fixed charge, and the layer was put at the interface by hand. The potentials have no explicit long-range electrostatics. PET-MAD's energies favour large dipoles more than r²SCAN's do, so it probably exaggerates differences between layers. The slab's free faces can set its gap. The melt's height is fixed by an assumed volume for each oxide, which the added thickness mostly repeats.", "note": "This is one small glass. Its step scatters from glass to glass by 0.6 to 1.2 V, depending on the layer, so only the mean of many is a prediction. A state's shares are as the DFT code divides it among the atoms, and another division would give other shares.", "zero_of_the_shifts": "The blank only adds HfO₂ to HfO₂, which should shift nothing, yet its vacuum step lies 0.26 ± 0.05 V from that of the stack with no layer, for an unknown cause. So the zero of these shifts is unsure by about that much, and those from the blank were mostly more negative than the measured ones.", "threshold_shift_of_all_cells_V": {"mean": -1.201, "standard_error": 0.093, "cells": 127, "mean_from_the_stack_with_no_layer": -0.94}, "r2SCAN": {"vacuum_step_hafnia_less_silica_eV": 0.265, "slab_gap_eV": 3.928, "highest_filled_state_shares": {"O": 0.95, "Si": 0.0, "Hf": 0.05, "B": 0.0, "Ba": 0.0}, "lowest_empty_state_shares": {"O": 0.67, "Si": 0.21, "Hf": 0.05, "B": 0.01, "Ba": 0.07}, "threshold_shift_V": -1.033, "largest_force_left_eV_per_angstrom": 0.105, "dopants": {"B": {"effective_coordination_number": 2.96, "oxygen_bond_angstrom": 1.375, "share_of_its_oxygens_on_Si": 0.0, "share_of_its_oxygens_on_Hf": 1.0}, "Ba": {"effective_coordination_number": 5.92, "oxygen_bond_angstrom": 2.781, "share_of_its_oxygens_on_Si": 0.47, "share_of_its_oxygens_on_Hf": 0.63}}, "Si_O_Si_bridges": 42, "oxygens_on_one_Si": 11, "O_O_bonds": 0}, "structure_from_the_learned_potentials": {"cell_angstrom": [10.5, 10.5, 30.0], "elements": "O Si Si O O Si Si O O Si O O O O O O Si Si O O O O O Si O O O O O Si O O Si Si Si O O O O O Si O Si O O Si O Si O O O O O O Si Si Si O Si O Si O O O O O Si Si Si O O O O O Hf O O O O O Hf O Hf O Hf O O O O Hf O O O O O Hf O Hf Hf O Hf O O Hf Hf O O O O Hf O O Hf O O Hf Hf O Hf Hf O Hf Hf O O O Hf O O O O Hf O Hf O O Hf Hf O O O O O O B O Ba Ba Ba O O O O O Ba Ba O O O B Ba", "tags": "10001001011011011111001100001111101001110010110010011001110010110010011122221221212122121122222112222121121211221221121211111121211221122211111111111111111111111", "positions_angstrom": [[0.2, 3.776, 10.625], [0.858, 0.258, 6.773], [0.683, 7.931, 6.425], [0.767, 7.976, 8.055], [2.537, 3.895, 12.788], [5.648, 7.048, 6.68], [1.409, 3.101, 6.838], [1.823, 8.839, 12.547], [6.904, 7.275, 5.627], [4.71, 0.373, 12.652], [9.804, 0.428, 12.405], [8.52, 2.298, 8.3], [4.7, 10.172, 14.052], [8.286, 0.08, 10.272], [2.857, 6.079, 8.145], [3.777, 10.278, 11.431], [3.337, 4.866, 13.821], [2.834, 2.382, 12.323], [8.423, 7.683, 11.792], [2.438, 8.454, 9.922], [10.346, 3.455, 6.58], [1.143, 9.414, 5.891], [2.473, 2.351, 10.745], [9.767, 0.266, 10.834], [4.306, 6.373, 6.024], [8.108, 4.556, 7.079], [7.948, 8.412, 7.712], [8.141, 2.042, 5.827], [0.119, 1.354, 10.027], [7.531, 2.559, 9.573], [8.657, 5.133, 11.664], [1.161, 6.276, 10.436], [4.765, 6.326, 11.612], [8.178, 8.204, 6.091], [6.708, 0.159, 10.519], [1.36, 10.481, 8.296], [1.685, 6.778, 5.897], [6.292, 0.172, 12.081], [6.151, 9.402, 9.677], [5.65, 2.197, 15.925], [8.206, 0.493, 6.381], [6.148, 6.028, 7.828], [4.602, 3.384, 16.375], [6.993, 0.261, 7.476], [3.958, 3.906, 14.957], [3.043, 8.847, 11.486], [1.627, 2.932, 8.425], [8.802, 3.104, 6.904], [10.444, 9.339, 10.372], [5.395, 8.51, 7.409], [6.852, 3.969, 9.33], [8.325, 2.638, 10.998], [3.812, 5.896, 10.392], [9.749, 0.4, 6.895], [2.838, 5.842, 6.551], [1.117, 2.628, 9.933], [7.919, 6.428, 10.973], [6.3, 6.285, 11.191], [6.639, 9.308, 8.144], [1.596, 1.596, 6.205], [9.434, 3.693, 11.647], [2.412, 4.269, 6.265], [4.226, 7.832, 11.934], [6.288, 1.554, 9.826], [9.667, 7.594, 5.902], [8.064, 9.692, 5.386], [2.484, 6.485, 9.666], [0.899, 9.18, 9.146], [7.376, 5.182, 8.396], [8.216, 6.179, 9.37], [9.645, 3.358, 13.162], [4.439, 1.995, 12.554], [4.623, 6.506, 22.803], [4.293, 8.255, 24.614], [3.144, 10.006, 24.188], [7.102, 4.756, 24.567], [0.451, 4.901, 20.908], [9.546, 8.258, 24.611], [7.144, 10.009, 22.608], [1.034, 7.026, 18.7], [0.48, 1.256, 23.081], [1.012, 0.989, 20.924], [5.737, 4.755, 23.089], [8.691, 7.231, 20.321], [3.147, 3.005, 24.185], [1.849, 4.761, 24.564], [7.954, 0.703, 15.406], [7.15, 6.5, 22.606], [6.048, 6.844, 18.686], [7.168, 10.259, 20.454], [4.62, 3.006, 22.794], [4.619, 10.008, 22.803], [9.871, 6.509, 22.798], [1.848, 1.256, 24.554], [9.545, 4.761, 24.614], [4.819, 8.648, 18.969], [3.288, 7.903, 20.245], [8.4, 6.506, 24.191], [5.735, 1.258, 23.092], [9.543, 1.252, 24.609], [8.398, 3.007, 24.196], [6.306, 10.002, 18.697], [1.895, 3.01, 22.601], [7.087, 3.112, 20.415], [7.367, 1.983, 17.063], [7.15, 3.006, 22.609], [3.616, 10.382, 19.424], [9.871, 3.01, 22.805], [0.784, 9.966, 18.768], [2.011, 9.778, 20.387], [9.865, 10.006, 22.793], [7.104, 8.256, 24.559], [7.148, 5.396, 17.474], [1.895, 10.003, 22.6], [1.899, 6.505, 22.601], [10.144, 1.176, 19.445], [6.944, 6.457, 20.459], [4.289, 1.26, 24.613], [9.609, 10.36, 16.111], [3.147, 6.505, 24.189], [2.265, 4.725, 19.501], [0.775, 10.265, 13.562], [1.846, 6.532, 20.443], [8.994, 9.869, 19.797], [3.96, 8.38, 17.273], [9.018, 8.724, 17.127], [0.486, 4.76, 23.086], [7.507, 7.058, 16.024], [1.852, 8.258, 24.558], [0.666, 8.217, 20.935], [5.842, 4.703, 21.019], [8.398, 10.005, 24.19], [7.101, 1.26, 24.568], [9.889, 8.125, 19.095], [6.089, 8.393, 20.897], [4.291, 4.752, 24.608], [0.484, 8.259, 23.083], [5.733, 8.257, 23.089], [6.355, 2.513, 18.669], [9.247, 1.27, 17.59], [5.931, 1.36, 21.001], [8.497, 1.699, 20.451], [9.797, 9.133, 14.44], [2.022, 1.268, 13.124], [1.013, 4.149, 19.882], [0.931, 0.346, 15.484], [0.314, 6.496, 12.808], [3.449, 0.25, 16.38], [3.645, 2.516, 19.924], [7.715, 4.778, 19.336], [4.634, 5.437, 12.958], [7.864, 3.764, 16.478], [0.526, 3.046, 19.302], [8.972, 6.542, 17.739], [2.8, 6.114, 16.988], [7.198, 8.719, 13.905], [3.485, 2.776, 17.326], [2.376, 5.986, 14.391], [5.289, 4.75, 16.956], [8.503, 7.454, 16.85], [7.227, 2.738, 13.732]]}, "structure_after_r2SCAN": {"cell_angstrom": [10.5, 10.5, 30.0], "elements": "O Si Si O O Si Si O O Si O O O O O O Si Si O O O O O Si O O O O O Si O O Si Si Si O O O O O Si O Si O O Si O Si O O O O O O Si Si Si O Si O Si O O O O O Si Si Si O O O O O Hf O O O O O Hf O Hf O Hf O O O O Hf O O O O O Hf O Hf Hf O Hf O O Hf Hf O O O O Hf O O Hf O O Hf Hf O Hf Hf O Hf Hf O O O Hf O O O O Hf O Hf O O Hf Hf O O O O O O B O Ba Ba Ba O O O O O Ba Ba O O O B Ba", "tags": "10001001011011011111001100001111101001110010110010011001110010110010011122221221212122121122222112222121121211221221121211111121211221122211111111111111111111111", "positions_angstrom": [[0.138, 3.854, 10.437], [0.858, 0.258, 6.773], [0.683, 7.931, 6.425], [0.767, 7.976, 8.055], [2.648, 3.855, 13.035], [5.648, 7.048, 6.68], [1.409, 3.101, 6.838], [1.868, 8.799, 12.529], [6.904, 7.275, 5.627], [4.762, 0.345, 12.67], [9.78, 0.341, 12.497], [8.52, 2.298, 8.3], [4.748, 10.155, 14.076], [8.354, 0.17, 10.288], [2.857, 6.079, 8.145], [3.84, 10.247, 11.432], [3.607, 4.818, 13.94], [2.884, 2.412, 12.355], [8.546, 7.757, 11.766], [2.463, 8.458, 9.906], [10.346, 3.455, 6.58], [1.143, 9.414, 5.891], [2.532, 2.607, 10.779], [9.825, 0.264, 10.911], [4.306, 6.373, 6.024], [8.108, 4.556, 7.079], [7.948, 8.412, 7.712], [8.141, 2.042, 5.827], [0.271, 1.354, 10.209], [7.55, 2.571, 9.595], [8.719, 5.211, 11.694], [1.334, 6.24, 10.583], [4.86, 6.33, 11.59], [8.178, 8.204, 6.091], [6.772, 0.165, 10.546], [1.36, 10.481, 8.296], [1.685, 6.778, 5.897], [6.354, 0.15, 12.107], [6.232, 9.402, 9.695], [6.048, 2.075, 16.002], [8.206, 0.493, 6.381], [6.148, 6.028, 7.828], [5.009, 3.281, 16.417], [6.993, 0.261, 7.476], [4.416, 3.892, 14.993], [3.084, 8.826, 11.47], [1.627, 2.932, 8.425], [8.802, 3.104, 6.904], [10.457, 9.341, 10.376], [5.395, 8.51, 7.409], [6.852, 3.969, 9.33], [8.349, 2.703, 11.015], [3.975, 5.908, 10.309], [9.749, 0.4, 6.895], [2.838, 5.842, 6.551], [1.159, 2.693, 9.956], [8.015, 6.5, 10.968], [6.397, 6.403, 11.19], [6.639, 9.308, 8.144], [1.596, 1.596, 6.205], [9.481, 3.782, 11.577], [2.412, 4.269, 6.265], [4.235, 7.795, 11.936], [6.319, 1.552, 9.857], [9.667, 7.594, 5.902], [8.064, 9.692, 5.386], [2.581, 6.465, 9.694], [0.899, 9.18, 9.146], [7.376, 5.182, 8.396], [8.25, 6.166, 9.359], [9.868, 3.432, 13.057], [4.464, 1.957, 12.566], [5.167, 6.323, 22.93], [4.837, 8.073, 24.741], [3.688, 9.823, 24.315], [7.646, 4.573, 24.695], [0.993, 4.703, 21.03], [10.09, 8.076, 24.738], [7.688, 9.827, 22.736], [1.532, 6.844, 18.822], [1.025, 1.073, 23.209], [1.495, 0.797, 21.035], [6.281, 4.572, 23.217], [9.199, 7.034, 20.423], [3.691, 2.823, 24.313], [2.394, 4.579, 24.691], [8.262, 0.509, 15.524], [7.694, 6.317, 22.734], [6.54, 6.68, 18.796], [7.716, 10.083, 20.59], [5.164, 2.823, 22.922], [5.163, 9.826, 22.931], [10.416, 6.327, 22.926], [2.392, 1.073, 24.681], [10.089, 4.579, 24.742], [5.349, 8.517, 19.071], [3.809, 7.716, 20.303], [8.944, 6.324, 24.318], [6.279, 1.076, 23.22], [10.087, 1.069, 24.737], [8.943, 2.824, 24.324], [6.858, 9.856, 18.827], [2.439, 2.827, 22.729], [7.591, 2.928, 20.551], [7.737, 1.818, 17.199], [7.695, 2.824, 22.737], [4.126, 10.229, 19.55], [10.415, 2.827, 22.933], [1.33, 9.819, 18.847], [2.52, 9.609, 20.51], [10.409, 9.824, 22.92], [7.648, 8.073, 24.687], [7.618, 5.222, 17.592], [2.439, 9.82, 22.728], [2.443, 6.323, 22.729], [10.663, 1.006, 19.528], [7.44, 6.287, 20.581], [4.834, 1.078, 24.741], [9.931, 10.195, 16.226], [3.691, 6.322, 24.316], [2.802, 4.561, 19.615], [0.875, 10.212, 13.57], [2.368, 6.362, 20.577], [9.545, 9.694, 19.923], [4.508, 8.302, 17.357], [9.526, 8.525, 17.25], [1.03, 4.578, 23.214], [8.0, 6.906, 16.098], [2.396, 8.075, 24.686], [1.19, 8.045, 21.045], [6.369, 4.526, 21.148], [8.942, 9.823, 24.317], [7.645, 1.078, 24.696], [10.393, 7.93, 19.208], [6.616, 8.226, 21.008], [4.836, 4.569, 24.736], [1.029, 8.077, 23.21], [6.277, 8.075, 23.217], [6.766, 2.377, 18.804], [9.637, 1.089, 17.695], [6.473, 1.179, 21.121], [9.021, 1.543, 20.529], [10.02, 8.994, 14.503], [1.988, 1.252, 12.979], [1.553, 3.974, 19.99], [1.191, 0.234, 15.477], [0.502, 6.368, 13.011], [3.676, 0.12, 16.558], [4.187, 2.362, 20.024], [8.19, 4.602, 19.433], [4.754, 5.389, 12.894], [8.294, 3.569, 16.584], [1.071, 2.866, 19.402], [9.458, 6.338, 17.823], [3.324, 6.01, 17.139], [7.419, 8.682, 14.009], [3.867, 2.675, 17.339], [2.702, 5.951, 14.583], [5.744, 4.599, 17.048], [8.988, 7.265, 16.95], [7.59, 2.499, 13.838]]}, "run_times": ["melt and quench of 2 cells with the learned potential PET-MAD, 64 runs (161 atoms): 2,412 to 5,776 s each on 4 vCPUs (AMD EPYC, Intel Xeon).", "r²SCAN relaxation, 127 runs (161 atoms): 145 to 1,361 s each on 16 vCPUs (AMD EPYC, Intel Xeon).", "HSE06 single point, 4 runs (161 atoms): 415 to 1,049 s each on 16 vCPUs (AMD EPYC, Intel Xeon)."]}